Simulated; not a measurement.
{"formula": "HfNiIrSn", "space_group": "F-43m", "property": "Mössbauer parameters", "of": {"nucleus": "119Sn"}, "method": {"name": "r²SCAN", "program": "dft", "known_error": "In our tests its isomer shifts missed 27 measured ones by 0.12 mm/s on average, and its splittings were typically a quarter off, and too large for tin(II)."}, "notes": ["The parameters are for atoms at rest. Velocities are for the γ ray of 23.87 keV.", "The isomer shift is against CaSnO₃ or SnO₂, from the density at the nucleus by a straight line that is fitted to the measured shifts of 27 sites. How well it ranks similar crystals hasn't been tested.", "The values leave out spin–orbit coupling."], "structure": {"cell": {"a": 6.389}, "sites": [["Hf", "4a", 0, 0, 0], ["Ni", "4c", 0.25, 0.25, 0.25], ["Ir", "4d", 0.75, 0.75, 0.75], ["Sn", "4b", 0.5, 0.5, 0.5]], "relaxed_in": "r²SCAN", "starting_structure": "a calculated one from the Alexandria database"}, "values": {"sites": {"Sn": {"isomer_shift_mm_per_s": 1.17, "quadrupole_splitting_mm_per_s": 0}}}, "ground_state": {"method": "r²SCAN", "program": "dft", "energy_above_hull_meV_per_atom": 125, "magnetic_order": "none"}, "notes_on_the_results": {"notes": ["By Löwdin's projections, Sn's valence shell holds 1.29 s and 3.08 p electrons. These counts move charge from anions to cations, so they compare only between sites with like neighbours, and to about 0.03 electron. In a few test crystals an s electron was worth about +3.6 mm/s of shift, and a p electron −0.4."]}, "run_times": {"this_property": ["r²SCAN single point with electric field gradients, 2 runs (4 atoms): 41 s (18×18×18 k-mesh) and 96 s (25×25×25 k-mesh) on 4 vCPUs (Intel Xeon).", "r²SCAN single point (4 atoms, 15×15×15 k-mesh): 24 s on 4 vCPUs (Intel Xeon).", "Together these used 11 vCPU-minutes."]}}